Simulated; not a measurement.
{"formula": "YbCuAl2", "space_group": "R-3m", "property": "Bader charges", "method": {"name": "r²SCAN, with Bader's analysis of the density", "program": "our DFT code", "known_error": "In our tests on over 100 crystals, our DFT code's and VASP's mean charges of an element differed by 0.01 e in the median, and by about 0.3 e at most, in perchlorates, where our DFT code's match a calculation with all the electrons."}, "notes": ["Sites are numbered by element in the order of the structure's list, and are given only where an element's atoms differ by 0.05 e or more.", "A Bader charge is not an oxidation state: in a salt it's usually smaller, and in an alloy it also counts how the atoms share the space.", "Our own script averages the atoms' charges, and gives any maximum of the density on a bond between two like atoms of a non-metal or metalloid to those atoms.", "Electrons between the atoms, as in an electride, count as an atom's unless the density has a maximum there.", "The values leave out spin–orbit coupling.", "The remaining notes are on the crystal's structure and ground state.", "r²SCAN binds trivalent Yb too weakly, by about 0.6 eV for each Yb atom beyond its usual error, and divalent YbCl₂ by 0.4, in our tests against measurement. It also puts Yb's filled 4f levels too high, which narrows the gap of a compound of divalent Yb or closes it."], "caution": "The crystal's structure or ground state is in some doubt; see the notes after the results.", "values": {"mean_charges_e": {"Yb": 1.28, "Cu": -1.63, "Al": 0.18}, "charges_of_unlike_sites_e": {"Yb1": 1.39, "Yb2": 1.22, "Cu1": -1.28, "Cu2": -1.81}, "mean_basin_volumes_Å3": {"Yb": 16.7, "Cu": 21.5, "Al": 16.4}}, "structure": {"cell": {"a": 5.416, "c": 25.123}, "sites": [["Yb", "3a", 0, 0, 0], ["Yb", "6c", 0, 0, 0.1441], ["Cu", "3b", 0, 0, 0.5], ["Cu", "6c", 0, 0, 0.3345], ["Al", "18h", 0.1663, 0.8337, 0.2534]], "relaxed_in": "r²SCAN", "starting_structure": "a calculated one from the Materials Project"}, "ground_state": {"method": "r²SCAN", "program": "our DFT code", "energy_above_hull_meV_per_atom": 8, "magnetic_order": "none"}, "notes_on_the_results": {"notes": ["The remaining notes are on the crystal's structure and ground state.", "Spin–orbit coupling takes the ground state's density of states at the Fermi level from 0.67 to 1.18 per eV per atom. So large a change may come from a sharp peak, and is then unreliable."]}, "run_times": {"this_property": ["Our DFT code, r²SCAN single point with Bader charges (12 atoms, 500 k-points): 78 s on 4 vCPUs (AMD EPYC)."]}}